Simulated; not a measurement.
{"material": "amorphous As₅S₅₀Te₄₅", "nominal_atomic_percent": {"As": 5.0, "S": 50.0, "Te": 45.0}, "how_its_cells_were_made": "A learned potential (a NEP) cooled 6 melts of about 100 atoms (starting temperature 1200 K) at 0.7 K/ps, under 0.3 GPa, and another, PET-MAD, annealed them. VASP, in r²SCAN+rVV10 without spin, then relaxed each glass's atoms and volume at 0 K. The melts were cooled under a load, which was chosen to bring six trial glasses near their measured densities. So fast a quench leaves more disorder than a real glass has, and the composition may really crystallise or unmix.", "cell": "Number 6 of 6. One cell's values scatter about the glass's.", "atoms_in_the_cell": {"As": 6, "S": 50, "Te": 45}, "structure": {"method": "A learned potential's quench, last relaxed in r²SCAN+rVV10 by our DFT code.", "cubic_cell_side_angstrom": 14.559, "positions_angstrom": {"As": [[12.81, 1.23, 12.67], [8.1, 3.39, 5.1], [11.74, 1.8, 7.14], [12.58, 14.14, 4.44], [5.06, 4.01, 2.68], [5.17, 10.44, 13.47]], "S": [[8.7, 5.07, 12.7], [2.47, 11.05, 1.0], [5.68, 12.67, 13.62], [5.61, 9.85, 1.02], [6.03, 5.0, 9.69], [12.82, 7.54, 10.77], [8.97, 10.84, 13.3], [11.83, 7.36, 6.7], [3.06, 14.0, 4.47], [14.13, 4.89, 13.12], [3.17, 5.25, 3.05], [12.74, 8.66, 12.48], [4.14, 2.5, 4.11], [1.65, 7.43, 11.41], [12.94, 3.52, 8.02], [2.83, 10.56, 13.59], [9.73, 2.55, 7.85], [9.3, 1.5, 13.41], [4.57, 2.98, 0.69], [13.38, 13.6, 8.26], [11.86, 0.33, 8.91], [2.74, 14.46, 13.28], [7.6, 1.63, 14.5], [8.56, 1.6, 6.47], [0.12, 2.43, 8.07], [14.23, 4.06, 11.25], [13.82, 12.29, 4.98], [8.11, 12.72, 6.65], [11.92, 13.6, 2.36], [1.84, 9.13, 10.26], [13.78, 13.74, 12.28], [0.02, 2.04, 11.46], [5.55, 11.0, 4.5], [0.8, 6.87, 7.06], [8.38, 8.71, 2.64], [10.16, 3.93, 4.43], [13.71, 1.46, 0.19], [8.85, 0.51, 11.66], [7.51, 2.1, 3.3], [12.55, 11.36, 14.24], [10.34, 5.15, 9.9], [0.42, 8.12, 1.49], [11.37, 10.89, 8.36], [12.97, 11.85, 9.23], [1.38, 12.75, 1.11], [3.8, 9.5, 9.83], [4.34, 0.82, 12.48], [14.49, 0.76, 3.86], [10.48, 4.49, 11.81], [12.36, 12.27, 12.4]], "Te": [[8.24, 6.93, 6.86], [11.49, 9.6, 3.03], [2.57, 14.11, 7.44], [0.79, 7.46, 4.67], [5.74, 0.61, 4.19], [13.5, 6.26, 1.41], [3.56, 3.06, 11.66], [13.85, 3.07, 3.58], [1.93, 12.92, 9.93], [8.55, 12.75, 9.0], [8.25, 12.8, 3.18], [8.81, 8.44, 12.89], [12.29, 9.72, 6.38], [7.09, 7.16, 9.32], [6.06, 10.47, 6.81], [2.26, 11.39, 7.08], [2.61, 5.31, 7.24], [4.32, 8.26, 6.73], [9.94, 0.46, 2.61], [9.35, 6.24, 3.66], [3.16, 11.66, 4.37], [4.47, 11.87, 10.42], [5.07, 6.72, 12.85], [2.93, 0.17, 1.18], [6.4, 3.71, 13.67], [3.77, 6.05, 10.44], [7.3, 7.74, 0.79], [1.72, 4.66, 14.29], [7.42, 10.45, 9.99], [12.59, 6.78, 4.35], [4.09, 7.37, 2.29], [12.07, 2.78, 1.43], [9.77, 11.35, 5.08], [10.29, 11.56, 0.66], [5.49, 13.43, 1.32], [5.89, 0.42, 9.19], [2.57, 7.36, 14.29], [5.97, 6.59, 5.29], [13.95, 10.79, 3.09], [10.49, 7.59, 9.96], [1.46, 3.02, 6.13], [3.79, 2.25, 8.99], [11.42, 7.45, 14.2], [7.53, 2.24, 10.5], [9.13, 5.34, 0.98]]}}, "density": {"method": "The volume that VASP's r²SCAN+rVV10 gave after the learned potential's quench.", "known_error": "It was about 4% under the measured density in 32 chalcogenide glasses and films.", "g_per_cm3": 4.19}, "thermal_conductivity": {"method": "Calculated by the harmonic theory of Allen and Feldman, in r²SCAN+rVV10 without spin, by our plane-wave PAW DFT code. That relaxed the cell's atoms again at its volume, to 0.003 eV/Å, and found its force constants by perturbation theory, at 300 eV and Γ. They were interpolated to 4×4×4 wavevectors. The long-ranged forces of the Born charges are left out in this cell, where the filled and empty levels at that k-point, which may be a defect's, lie within 0.5 eV, and the levels there are smeared by 0.05 eV. A mode's diffusivity sums its couplings to the others by the heat flux, and we gave that sum's delta function a Gaussian's standard deviation of 0.38 meV, which is four spacings of the lower half of the modes. The modes have Bose–Einstein statistics, and the structure is frozen at every temperature. Anharmonicity, the long free paths of sound waves, any electrons' heat and a film's interfaces are left out.", "known_error": "It usually reads low, and it failed its check on changes. For about 35 chalcogenide glasses and films at room temperature, it gave a median of about 0.75 of the measured value, and 0.6 to 1.15 for eight in ten. Most bulk selenides read about 0.7, as did Ge₂Sb₂Te₅, the best-measured film, while one laboratory's films and two Te-rich glasses mostly read high. It followed the changes among bulk Ge–Ga–Se glasses, but among like tellurides it did worse than assuming none. Other temperatures are unchecked, and many such glasses soften or crystallise below 600 K.", "at_300_k_w_per_m_k": 0.14, "along_x_y_and_z_at_300_k_w_per_m_k": [0.125, 0.148, 0.147], "by_temperature_w_per_m_k": {"100 K": 0.129, "150 K": 0.135, "200 K": 0.138, "250 K": 0.139, "300 K": 0.14, "400 K": 0.141, "500 K": 0.141, "600 K": 0.141}}, "run_times": ["r²SCAN+rVV10 relaxation, perturbation theory and Allen–Feldman sums in our DFT code (101 atoms): 752 s on 16 vCPUs (AMD EPYC)."]}